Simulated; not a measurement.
{"formula": "Gd3Ga5O12", "space_group": "Ia-3d", "property": "relaxed structure and ground state", "method": {"name": "r²SCAN+rVV10", "program": "dft", "in_general": "The crystal is relaxed with density functional theory in a plane-wave PAW code, using r²SCAN+rVV10, with spin. That is r²SCAN, a meta-GGA functional, with the nonlocal rVV10 term for dispersion forces. DFT starts from a learned potential's guess (PET-MAD or PET-OMat) where that lies near the starting structure, and from the starting structure too where the guess goes far. A few collinear magnetic orders are tried wherever a moment survives, and the relaxation keeps the starting symmetry unless such an order lowers it. All this is at 0 K, for perfectly ordered crystals, without zero-point energy, spin–orbit coupling or a Hubbard U."}, "values": {"volume_Å3_per_atom": 11.74, "density_g_per_cm3": 7.16, "formation_energy_eV_per_atom": -2.833, "cohesive_energy_eV_per_atom": 5.94, "band_gap_eV": 4.05, "least_direct_gap_eV": 4.05, "magnetic_order": "antiferromagnetic", "net_spin_moment_μB_per_formula_unit": 0.0, "largest_atomic_spin_moment_μB": 6.88}, "structure": {"cell": {"a": 12.339}, "sites": [["Gd", "24c", 0.125, 0, 0.25], ["Ga", "16a", 0, 0, 0], ["Ga", "24d", 0.375, 0, 0.25], ["O", "96h", 0.0288, 0.0544, 0.6492]], "relaxed_in": "r²SCAN+rVV10", "starting_structure": "a measured one from the Crystallography Open Database", "before_relaxation": {"space_group": "Ia-3d", "cell": {"a": 12.383}, "sites": [["Gd", "24c", 0.125, 0, 0.25], ["Ga", "16a", 0, 0, 0], ["Ga", "24d", 0.375, 0, 0.25], ["O", "96h", 0.0289, 0.0542, 0.6494]]}}, "measured": ["Measured at an unlisted temperature: a = 12.383 Å (Sawada, Journal of Solid State Chemistry, 1997; COD 9013458). The relaxed volume is 1.1% smaller. In the measured cell, the relaxed fractional coordinates put every atom within 0.01 Å of its measured place."], "notes_on_the_results": {"notes": ["Relaxed Gd₃Ga₅O₁₂: space group Ia-3d, 80 atoms in the primitive cell, 11.74 Å³ per atom, 7.16 g/cm³", "Neighbours: Gd has 8 O (4 at 2.37 and 4 at 2.46 Å). Ga1 has 6 O at 1.99 Å [GaO₆ octahedron, angles 85 to 95°]. Ga2 has 4 O at 1.85 Å [GaO₄ tetrahedron, angles 100 to 114°]. O has 2 Ga at 1.85 and 1.99 Å (128° apart) and 2 Gd at 2.37 and 2.46 Å. The shortest Gd–Ga distance is 3.08 Å, Ga–Ga 3.45 Å and Gd–Gd 3.78 Å.", "Formation energy: −2.833 eV per atom, from ferromagnetic hcp Gd (space group P6_3/mmc), α-Ga (space group Cmce) and O₂ molecules.", "Magnetism: undecided, since the lowest states are too close to rank with confidence. One has a net moment of 7.0 μB per formula unit, and the results here are for another, which is antiferromagnetic, with no net moment. Spins are opposed in 2/3 of the Gd–Gd pairs at 3.78 Å. The moments within atomic spheres, whose radii are about 0.4 of each atom's shortest bond and so grow with it, are Gd ±6.88 μB.", "This is the lowest state found from 23 collinear starts. On the structure relaxed from parallel spins, rougher runs with fewer k-points give the states these energies in meV per Gd, by the share of Gd–Gd pairs that are opposed: this order (2/3 at 3.78 Å, 1/3 at 5.77 Å, 2/3 at 6.17 Å and 2/3 at 6.90 Å), −0.6; 2/3 at 3.78 Å, 1/3 at 5.77 Å, all at 6.17 Å and half at 6.90 Å, −0.6; 2/3 at 3.78 Å, 2/3 at 5.77 Å, none at 6.17 Å and 1/3 at 6.90 Å, −0.6; 2/3 at 3.78 Å, 5/12 at 5.77 Å, 2/3 at 6.17 Å and half at 6.90 Å, −0.6; parallel, 0. With the full k-points, and relaxed only where that promised a gain, this state lies 0.6 meV per Gd below parallel spins. Relaxing this order promised next to no gain, so its structure is the one to which the parallel start relaxed. The gap depends on the order: in r²SCAN+rVV10 and on the same k-points, the other state, with a net moment of 7.0 μB per formula unit, has a gap that is 0.07 eV narrower. In the rougher runs, an opposed order at −0.6 meV per Gd has a gap in r²SCAN+rVV10 that is 0.14 eV wider than parallel spins'. The list leaves out further states, from −0.6 up.", "Band gap (r²SCAN+rVV10): 4.05 eV, direct, at Γ."]}, "run_times": {"this_calculation": ["The learned potential PET-OMat, first guess at the structure, which DFT may not use (80 atoms): 6 s on 4 vCPUs (AMD EPYC).", "r²SCAN+rVV10 single point, 29 runs (spin-polarised): from 43 s (80 atoms, 2×2×2 k-mesh, light settings) to 14 min (80 atoms, 4×4×4 k-mesh) on 16 vCPUs, summing to 77 min.", "r²SCAN+rVV10 relaxation (80 atoms, 3×3×3 k-mesh, spin-polarised, 4 steps): 3.0 min on 16 vCPUs (AMD EPYC).", "r²SCAN+rVV10 single point with band energies, 2 runs (80 atoms, 4×4×4 k-mesh, spin-polarised): 8.7 min (bands at 9 k-points) and 13 min (bands at 14 k-points) on 16 vCPUs.", "Together these used 27 vCPU-hours."]}}